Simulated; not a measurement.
{"material": "amorphous SiO₂/largely crystalline HfO₂ with an oxide layer of 50% Na and 50% Zr", "family": "dipole layers between amorphous silica and largely crystalline hafnia", "design": {"dopant": "Zr", "codopant": "Na", "share": 50}, "added_cations_1e14_per_cm2": {"Na": 3.63, "Zr": 3.63}, "method": "Learned potentials made this structure. NEP89 quenched the two films, and PET-MAD relaxed them, and then, with every mass set to 25 u, melted the middle of the stack at 5000 K, held it at 3200 K for 4.5 ps, cooled it to 1400 K in 9 ps and then to 100 K, and relaxed it. r²SCAN at 500 eV (PAW, Γ point, dipole correction) then relaxed it for up to 12 steps, towards 0.12 eV/Å. Atoms tagged 0 stayed where the potentials put them, and those tagged 2 moved as one body. The undoped stacks' and crystalline oxides' values were calculated beforehand in the DFT code, with the same PAW files. A threshold shift is the vacuum step of a blank, which is the same stack with a layer of HfO₂, less this stack's.", "check_against_measurements": "This method missed its check: for six elements, differences between mean shifts were 0.32 V off, where 0.25 was allowed and predicting no change gives 0.44. That supports a large change's direction, and not its size. The other quantities are unchecked. No measured shift was compared for Na. No measured shift was compared for Zr.", "limits": "There is no silicon channel, gate metal or fixed charge, and the layer was put at the interface by hand. The potentials have no explicit long-range electrostatics. PET-MAD's energies favour large dipoles more than r²SCAN's do, so it probably exaggerates differences between layers. The slab's free faces can set its gap. The melt's height is fixed by an assumed volume for each oxide, which the added thickness mostly repeats.", "note": "This is one small glass. Its step scatters from glass to glass by 0.6 to 1.2 V, depending on the layer, so only the mean of many is a prediction. A state's shares are as the DFT code divides it among the atoms, and another division would give other shares.", "zero_of_the_shifts": "The blank only adds HfO₂ to HfO₂, which should shift nothing, yet its vacuum step lies 0.26 ± 0.05 V from that of the stack with no layer, for an unknown cause. So the zero of these shifts is unsure by about that much, and those from the blank were mostly more negative than the measured ones.", "threshold_shift_of_all_cells_V": {"mean": -0.966, "standard_error": 0.083, "cells": 127, "mean_from_the_stack_with_no_layer": -0.701}, "r2SCAN": {"vacuum_step_hafnia_less_silica_eV": -2.137, "slab_gap_eV": 2.312, "highest_filled_state_shares": {"O": 0.93, "Si": 0.05, "Hf": 0.0, "Zr": 0.0, "Na": 0.02}, "lowest_empty_state_shares": {"O": 0.45, "Si": 0.0, "Hf": 0.51, "Zr": 0.03, "Na": 0.01}, "threshold_shift_V": 0.492, "largest_force_left_eV_per_angstrom": 0.056, "dopants": {"Na": {"effective_coordination_number": 4.1, "oxygen_bond_angstrom": 2.36, "share_of_its_oxygens_on_Si": 0.4, "share_of_its_oxygens_on_Hf": 0.7}, "Zr": {"effective_coordination_number": 4.72, "oxygen_bond_angstrom": 2.041, "share_of_its_oxygens_on_Si": 0.35, "share_of_its_oxygens_on_Hf": 0.59}}, "Si_O_Si_bridges": 43, "oxygens_on_one_Si": 10, "O_O_bonds": 0}, "structure_from_the_learned_potentials": {"cell_angstrom": [10.5, 10.5, 29.0], "elements": "O O O O O O Si Si Si O O O Si O Si Si Si Si O O O O O Si O O O Si O O Si O O O Si O O O Si O O Si O O O O O Si Si O Si O O O O O Si O O Si O Si O Si Si Si O O Si O O O O Hf Hf O Hf Hf O O Hf O O O Hf O O O O O O O Hf O Hf O O O O O Hf Hf O O O Hf Hf Hf O Hf O Hf O O O Hf O Hf O O O O O Hf O O O O O Hf O O Hf O Hf O O O Hf O O Hf Hf O Zr O Zr Na Zr Na O Na O O O O O O Na Zr O O", "tags": "110011000000110100011000011101011011011011000001000010111000010101010111122221121222212121222121212221222112111121121212212111122212111111112212111111111111111111", "positions_angstrom": [[0.679, 5.278, 12.052], [3.094, 5.627, 10.774], [2.245, 6.961, 6.069], [9.739, 0.756, 5.282], [0.643, 1.22, 11.194], [7.208, 9.898, 10.099], [4.377, 3.445, 6.85], [8.325, 4.834, 6.631], [2.793, 5.748, 6.998], [3.972, 4.904, 6.218], [1.731, 2.239, 8.921], [9.006, 8.667, 5.61], [5.581, 1.228, 12.016], [2.28, 7.409, 13.69], [6.05, 4.673, 8.859], [7.58, 9.629, 11.657], [5.438, 9.182, 6.687], [8.047, 7.608, 6.407], [8.058, 1.578, 7.053], [2.239, 3.24, 11.44], [4.028, 8.068, 10.479], [2.16, 9.079, 7.82], [0.265, 2.458, 6.859], [9.608, 6.411, 8.642], [4.755, 3.789, 8.411], [7.038, 3.957, 9.923], [3.037, 6.093, 15.799], [0.202, 10.169, 11.322], [3.973, 8.956, 6.012], [6.486, 5.325, 12.2], [6.451, 1.424, 6.931], [6.284, 2.683, 12.01], [2.944, 4.922, 13.382], [10.213, 9.863, 7.49], [9.919, 4.753, 11.113], [10.491, 3.585, 10.166], [1.187, 9.284, 5.412], [5.5, 6.008, 9.555], [4.162, 0.659, 14.545], [9.506, 5.06, 7.744], [9.443, 6.02, 10.211], [2.29, 4.817, 11.868], [5.422, 9.258, 8.33], [1.712, 4.614, 7.469], [3.032, 2.526, 6.737], [6.487, 8.022, 6.28], [5.645, 2.652, 6.219], [4.002, 6.669, 9.806], [9.346, 2.083, 6.193], [3.34, 6.514, 8.31], [2.411, 8.58, 6.284], [6.914, 4.845, 7.478], [4.855, 6.766, 13.896], [8.411, 7.38, 8.016], [0.423, 9.477, 9.911], [9.155, 10.072, 11.858], [1.19, 2.524, 10.412], [0.404, 7.352, 8.413], [8.251, 6.157, 5.694], [1.647, 2.975, 7.492], [6.047, 0.08, 6.127], [3.358, 6.324, 14.204], [5.942, 1.275, 8.464], [7.093, 4.017, 11.539], [10.173, 9.781, 5.869], [5.836, 10.427, 9.381], [8.738, 3.546, 5.709], [4.985, 0.546, 10.657], [0.667, 8.96, 8.434], [4.305, 1.224, 13.03], [1.056, 9.358, 12.402], [5.266, 1.422, 15.491], [0.883, 6.721, 18.546], [2.074, 4.427, 22.185], [9.071, 4.421, 22.191], [0.322, 0.286, 21.894], [0.328, 7.011, 23.286], [9.857, 5.505, 18.518], [4.926, 10.198, 17.466], [7.325, 5.536, 21.906], [4.885, 1.736, 17.438], [7.325, 0.287, 21.9], [5.577, 5.867, 23.718], [0.307, 3.008, 21.702], [3.824, 1.758, 23.286], [3.579, 1.294, 19.012], [2.072, 0.618, 23.703], [10.278, 1.789, 15.757], [5.571, 3.055, 23.671], [1.834, 9.739, 19.95], [2.082, 8.311, 23.65], [3.841, 8.26, 21.698], [0.319, 1.759, 23.285], [10.476, 9.739, 14.869], [3.832, 7.013, 23.286], [8.361, 4.073, 17.647], [9.078, 8.308, 23.663], [8.989, 7.492, 14.255], [2.078, 5.871, 23.709], [2.066, 3.058, 23.652], [5.578, 9.673, 22.182], [10.481, 10.486, 19.331], [9.074, 0.613, 23.711], [3.827, 0.287, 21.892], [5.582, 8.309, 23.661], [7.134, 8.565, 19.504], [3.662, 9.631, 18.986], [5.577, 4.422, 22.194], [2.389, 9.386, 17.198], [2.36, 2.953, 18.756], [0.996, 1.416, 18.084], [7.47, 3.209, 19.611], [5.569, 0.612, 23.709], [8.965, 4.605, 20.066], [2.845, 4.681, 19.605], [7.322, 1.759, 23.293], [3.624, 7.514, 18.674], [9.073, 9.672, 22.184], [4.592, 9.602, 14.606], [9.08, 5.865, 23.715], [3.832, 3.008, 21.705], [5.785, 4.258, 20.029], [3.829, 5.535, 21.901], [1.088, 0.235, 16.174], [3.374, 3.1, 17.164], [5.31, 5.039, 17.352], [6.404, 6.791, 19.13], [9.065, 3.056, 23.669], [7.32, 3.006, 21.708], [2.076, 9.677, 22.178], [9.136, 1.7, 19.194], [0.324, 5.534, 21.9], [4.696, 5.7, 19.047], [10.157, 9.756, 17.514], [9.747, 2.533, 17.464], [8.979, 9.428, 20.055], [0.51, 7.554, 15.889], [7.237, 8.195, 12.248], [6.113, 9.441, 15.974], [0.563, 3.964, 17.932], [0.322, 8.258, 21.7], [7.33, 7.013, 23.293], [8.992, 8.53, 16.164], [7.331, 8.257, 21.703], [6.845, 6.693, 13.568], [7.318, 5.114, 14.877], [2.084, 7.361, 17.07], [8.861, 0.911, 13.946], [0.378, 8.047, 13.811], [2.615, 3.456, 15.087], [7.45, 9.082, 17.642], [1.948, 7.126, 20.385], [6.564, 2.12, 18.264], [6.777, 0.256, 12.559], [5.491, 9.543, 20.005], [6.7, 7.536, 15.719], [2.66, 0.967, 15.108], [7.832, 10.005, 15.316], [3.466, 8.964, 12.306], [7.066, 5.686, 16.644], [8.701, 4.074, 11.954], [8.786, 6.722, 17.366]]}, "structure_after_r2SCAN": {"cell_angstrom": [10.5, 10.5, 29.0], "elements": "O O O O O O Si Si Si O O O Si O Si Si Si Si O O O O O Si O O O Si O O Si O O O Si O O O Si O O Si O O O O O Si Si O Si O O O O O Si O O Si O Si O Si Si Si O O Si O O O O Hf Hf O Hf Hf O O Hf O O O Hf O O O O O O O Hf O Hf O O O O O Hf Hf O O O Hf Hf Hf O Hf O Hf O O O Hf O Hf O O O O O Hf O O O O O Hf O O Hf O Hf O O O Hf O O Hf Hf O Zr O Zr Na Zr Na O Na O O O O O O Na Zr O O", "tags": "110011000000110100011000011101011011011011000001000010111000010101010111122221121222212121222121212221222112111121121212212111122212111111112212111111111111111111", "positions_angstrom": [[0.685, 5.287, 12.038], [3.104, 5.64, 10.776], [2.245, 6.961, 6.069], [9.739, 0.756, 5.282], [0.648, 1.229, 11.197], [7.208, 9.9, 10.101], [4.377, 3.445, 6.85], [8.325, 4.834, 6.631], [2.793, 5.748, 6.998], [3.972, 4.904, 6.218], [1.731, 2.239, 8.921], [9.006, 8.667, 5.61], [5.597, 1.247, 12.003], [2.317, 7.409, 13.683], [6.05, 4.673, 8.859], [7.591, 9.65, 11.656], [5.438, 9.182, 6.687], [8.047, 7.608, 6.407], [8.058, 1.578, 7.053], [2.238, 3.249, 11.436], [4.045, 8.082, 10.455], [2.16, 9.079, 7.82], [0.265, 2.458, 6.859], [9.608, 6.411, 8.642], [4.755, 3.789, 8.411], [7.047, 3.96, 9.92], [3.051, 6.095, 15.8], [0.214, 10.177, 11.317], [3.973, 8.956, 6.012], [6.524, 5.345, 12.196], [6.451, 1.424, 6.931], [6.279, 2.71, 12.012], [2.943, 4.92, 13.377], [10.213, 9.863, 7.49], [9.924, 4.755, 11.106], [10.493, 3.588, 10.16], [1.187, 9.284, 5.412], [5.503, 6.005, 9.557], [4.21, 0.642, 14.528], [9.506, 5.06, 7.744], [9.434, 6.02, 10.212], [2.294, 4.828, 11.858], [5.422, 9.258, 8.33], [1.712, 4.614, 7.469], [3.032, 2.526, 6.737], [6.487, 8.022, 6.28], [5.645, 2.652, 6.219], [4.011, 6.678, 9.798], [9.346, 2.083, 6.193], [3.34, 6.514, 8.31], [2.411, 8.58, 6.284], [6.914, 4.845, 7.478], [4.887, 6.726, 13.92], [8.411, 7.38, 8.016], [0.423, 9.48, 9.909], [9.168, 10.084, 11.851], [1.194, 2.531, 10.408], [0.404, 7.352, 8.413], [8.251, 6.157, 5.694], [1.647, 2.975, 7.492], [6.047, 0.08, 6.127], [3.379, 6.311, 14.206], [5.942, 1.275, 8.464], [7.108, 4.028, 11.533], [10.173, 9.781, 5.869], [5.834, 10.426, 9.378], [8.738, 3.546, 5.709], [4.994, 0.557, 10.657], [0.667, 8.96, 8.434], [4.327, 1.238, 13.027], [1.075, 9.368, 12.395], [5.33, 1.392, 15.471], [0.926, 6.727, 18.54], [2.129, 4.45, 22.178], [9.126, 4.443, 22.184], [0.378, 0.308, 21.886], [0.383, 7.033, 23.279], [9.9, 5.522, 18.498], [4.982, 10.221, 17.462], [7.381, 5.558, 21.899], [4.924, 1.759, 17.407], [7.381, 0.309, 21.893], [5.632, 5.889, 23.71], [0.362, 3.03, 21.695], [3.879, 1.78, 23.279], [3.608, 1.332, 18.962], [2.128, 0.64, 23.696], [10.336, 1.807, 15.742], [5.626, 3.078, 23.663], [1.89, 9.779, 19.95], [2.138, 8.333, 23.642], [3.897, 8.282, 21.691], [0.374, 1.781, 23.278], [10.536, 9.755, 14.86], [3.888, 7.035, 23.278], [8.393, 4.095, 17.649], [9.133, 8.33, 23.656], [9.033, 7.5, 14.266], [2.134, 5.893, 23.702], [2.121, 3.08, 23.645], [5.633, 9.695, 22.174], [10.532, 10.524, 19.323], [9.129, 0.635, 23.704], [3.882, 0.309, 21.884], [5.638, 8.331, 23.654], [7.193, 8.6, 19.492], [3.713, 9.666, 18.971], [5.632, 4.444, 22.187], [2.427, 9.417, 17.211], [2.398, 2.992, 18.68], [1.025, 1.446, 18.068], [7.521, 3.246, 19.597], [5.624, 0.635, 23.702], [9.022, 4.645, 20.061], [2.917, 4.691, 19.561], [7.377, 1.781, 23.286], [3.677, 7.545, 18.661], [9.128, 9.694, 22.177], [4.632, 9.586, 14.589], [9.136, 5.888, 23.708], [3.887, 3.03, 21.698], [5.85, 4.311, 20.037], [3.885, 5.557, 21.894], [1.129, 0.246, 16.171], [3.412, 3.116, 17.092], [5.35, 5.053, 17.353], [6.473, 6.822, 19.088], [9.12, 3.078, 23.662], [7.375, 3.028, 21.701], [2.131, 9.699, 22.171], [9.186, 1.743, 19.191], [0.379, 5.556, 21.893], [4.757, 5.73, 19.038], [10.206, 9.777, 17.514], [9.778, 2.555, 17.435], [9.033, 9.464, 20.047], [0.562, 7.6, 15.894], [7.255, 8.226, 12.274], [6.174, 9.478, 15.958], [0.598, 3.988, 17.89], [0.377, 8.28, 21.693], [7.385, 7.035, 23.285], [9.047, 8.555, 16.157], [7.387, 8.279, 21.696], [6.878, 6.704, 13.568], [7.379, 5.143, 14.889], [2.134, 7.38, 17.071], [8.913, 0.948, 13.924], [0.42, 8.054, 13.803], [2.625, 3.384, 14.997], [7.496, 9.107, 17.631], [2.006, 7.154, 20.361], [6.585, 2.168, 18.262], [6.797, 0.285, 12.553], [5.552, 9.569, 19.994], [6.732, 7.566, 15.716], [2.717, 0.957, 15.108], [7.895, 10.034, 15.305], [3.481, 8.949, 12.286], [7.108, 5.721, 16.65], [8.715, 4.071, 11.954], [8.843, 6.741, 17.341]]}, "run_times": ["melt and quench of 2 cells with the learned potential PET-MAD, 64 runs (162 atoms): 2,088 to 6,656 s each on 4 vCPUs (AMD EPYC, Intel Xeon).", "r²SCAN relaxation, 127 runs (162 atoms): 109 to 982 s each on 16 vCPUs (AMD EPYC, Intel Xeon).", "HSE06 single point, 4 runs (162 atoms): 477 to 1,001 s each on 16 vCPUs (AMD EPYC, Intel Xeon)."]}